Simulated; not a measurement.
{"formula": "InOF", "space_group": "Fddd", "property": "surface energy and band edges", "of": {"face": "(1 1 1)", "terminations": ["half a plane of F, with In at 0.83 Å beneath it as cut", "half a plane of F, with In at 0.83 Å beneath it as cut"]}, "method": {"name": "r²SCAN on a slab, with HSE06 for the band edges that are marked so", "program": "dft", "known_error": "In our tests on ten faces, ionisation energies were on average 0.4 eV off in HSE06 and 0.8 in r²SCAN, and up to 1.1 and 1.7 too low (MgO), and seven faces' affinities 0.3 and 0.4 eV off on average, and up to 0.9 and 1.2; the surface energy is untested."}, "notes": ["The cut leaves half of one plane on each side, and a face that ends in a whole plane can have very different values.", "The cut breaks 9.5 In–F (2.14 Å) and 6.3 In–O (2.15 Å) bonds per nm², for the two new faces together.", "The slab's two sides end in the same planes, but their atoms may lie differently, so its energy and stress are their means, and any pair of numbers has one for each.", "The slab is bare and stoichiometric. A learned potential (PET-OMat) chose its cut and starting positions, from which r²SCAN relaxed it, with its middle held. A reconstruction may have been missed.", "The remaining notes are on the crystal's structure and ground state.", "The gap of an oxide of Zn, Cd, In or tetravalent Sn in r²SCAN is often half the real one."], "caution": "Some of these results are doubtful; see the notes after them.", "structure": {"origin_choice": 2, "cell": {"a": 7.06, "b": 8.392, "c": 10.224}, "sites": [["In", "16f", 0.125, 0.4246, 0.125], ["O", "16g", 0.125, 0.125, 0.4884], ["F", "16c", 0, 0, 0]], "relaxed_in": "r²SCAN", "starting_structure": "a measured one from the Crystallography Open Database", "slab": {"atoms": 120, "thickness_A": 23.9, "surface_cell": {"a": 6.21, "b": 10.44, "gamma": 102.2}}}, "values": {"mean_surface_energy_J_per_m2": 0.98, "ionisation_energy_eV": [8.56, 8.57], "electron_affinity_eV": [6.42, 6.43], "ionisation_energy_hse06_eV": [9.3, 9.31], "electron_affinity_hse06_eV": [6.19, 6.2], "mean_tensile_surface_stress_averaged_over_directions_N_per_m": 1.2, "outer_atoms_move_out_from_slab_middle_A": [{"F": {"least": -0.18, "greatest": 0.73}}, {"F": {"least": -0.18, "greatest": 0.73}}]}, "ground_state": {"method": "r²SCAN", "program": "dft", "energy_above_hull_meV_per_atom": 0, "magnetic_order": "none"}, "notes_on_the_results": {"notes": ["Relaxing forms new In–F bonds of 2.13 Å in place of severed ones.", "It moves F atoms by up to 2.3 Å, so the values are of a face that has rearranged, and may no longer end as it was cut."]}, "run_times": {"this_property": ["The learned potential PET-OMat, first guess at the structure, which DFT may not use (12 atoms): 9 s on 4 vCPUs (AMD EPYC).", "The learned potential PET-OMat, screening and relaxations of candidate slabs, 4 runs (at most 128 atoms): from 78 s (1 face) to 8.3 min (12 faces) on 16 vCPUs (Intel Xeon), summing to 13 min.", "r²SCAN relaxation in a fixed cell, 2 runs (cell with vacuum): 16 s (48 atoms, 9 k-points, 5 steps) and 44 s (72 atoms, 6 k-points, 9 steps) on 16 vCPUs (AMD EPYC).", "r²SCAN single point, 2 runs (cell with vacuum): 16 s (48 atoms, 12 k-points) and 22 s (72 atoms, 8 k-points) on 16 vCPUs.", "r²SCAN single point, 2 runs: 11 s (12 atoms, 96 k-points) and 16 s (24 atoms, 48 k-points) on 4 vCPUs (Intel Xeon 6975P-C).", "r²SCAN relaxation in a fixed cell, 4 runs (cell with vacuum): from 22 s (36 atoms, 9 k-points, 6 steps) to 3.2 min (120 atoms, 6 k-points, 7 steps) on 16 vCPUs (Intel Xeon), summing to 5.1 min.", "r²SCAN single point, 6 runs (cell with vacuum): from 11 s (36 atoms, 16 k-points) to 1.7 min (120 atoms, 8 k-points) on 16 vCPUs, summing to 4.9 min.", "r²SCAN single point, 3 runs: from 7 s (12 atoms, 80 k-points) to 46 s (48 atoms, 4 k-points, cell with vacuum) on 4 vCPUs (Intel Xeon), summing to 83 s.", "r²SCAN single point with band energies, 3 runs (cell with vacuum): from 93 s (72 atoms, 12 k-points, bands at 16 k-points) to 3.0 min (120 atoms, 8 k-points, bands at 17 k-points) on 16 vCPUs (Intel Xeon), summing to 6.3 min.", "r²SCAN single point with band energies, 2 runs (12 atoms, bands at 1 k-point): 7 s (75 k-points) and 11 s (4×4×4 k-mesh) on 4 vCPUs (Intel Xeon).", "HSE06 single point with band energies (12 atoms, 75 k-points, bands at 1 k-point): 13 s on 16 vCPUs (AMD EPYC 9R45).", "HSE06 single point, 3 runs (cell with vacuum): from 43 s (48 atoms, 4 k-points) to 2.1 min (72 atoms, 4 k-points) on 16 vCPUs (Intel Xeon), summing to 3.8 min.", "Together these used 9.4 vCPU-hours.", "These runs were for 3 cuts of its faces together."]}}